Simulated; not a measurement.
{"formula": "Mn3Se2S4", "space_group": "P3m1", "property": "electric field gradients and quadrupole couplings", "method": {"name": "r²SCAN+rVV10", "program": "dft", "known_error": "In our tests on 74 crystals, none a known magnet or with a U, 83 quadrupole couplings lay typically 10% from the measured ones, but small ones can be far off, and in four salts with nearly degenerate d orbitals Fe's Mössbauer splittings were mostly 1.6 to 3 times too large."}, "notes": ["The gradients are for atoms at rest. Vzz is the tensor's principal value of largest size. A coupling is the size of eQVzz/h, for the isotope's tabulated quadrupole moment Q (Stone, IAEA, INDC(NDS)-0833, 2021). A site's number counts its element's sites in the structure's order.", "The gradients are those of the magnetic state, whose order, uneven filling of the orbitals or slight distortion can give a site a gradient or an asymmetry that the structure's symmetry forbids. Where it makes a site's atoms differ, the largest is given. An NQR line leaves out the hyperfine field of that order, which would split it.", "The remaining notes are on the crystal's structure and ground state.", "r²SCAN+rVV10 can give a metal moments that are too large, or that the real one lacks, and can choose the wrong order.", "r²SCAN's large moments on Mn made several metals' volumes over 5% too large in our tests."], "caution": "The crystal's structure or ground state is in some doubt; see the notes after the results.", "values": {"sites": {"Mn1": {"Vzz_1e21_V_per_m2": 0.24, "asymmetry": 0.0, "Vzz_axis": "along c", "isotope": "55Mn", "quadrupole_coupling_size_MHz": 1.89, "highest_NQR_line_MHz": 0.566}, "Mn2": {"Vzz_1e21_V_per_m2": 0.43, "asymmetry": 0.0, "Vzz_axis": "along c", "isotope": "55Mn", "quadrupole_coupling_size_MHz": 3.47, "highest_NQR_line_MHz": 1.04}, "Mn3": {"Vzz_1e21_V_per_m2": 0.23, "asymmetry": 0.0, "Vzz_axis": "along c", "isotope": "55Mn", "quadrupole_coupling_size_MHz": 1.82, "highest_NQR_line_MHz": 0.546}, "Se1": {"Vzz_1e21_V_per_m2": -3.84, "asymmetry": 0.0}, "Se2": {"Vzz_1e21_V_per_m2": -3.67, "asymmetry": 0.0}, "S1": {"Vzz_1e21_V_per_m2": -1.75, "asymmetry": 0.0, "isotope": "33S", "quadrupole_coupling_size_MHz": 2.93, "highest_NQR_line_MHz": 1.47}, "S2": {"Vzz_1e21_V_per_m2": -1.05, "asymmetry": 0.0, "isotope": "33S", "quadrupole_coupling_size_MHz": 1.77, "highest_NQR_line_MHz": 0.883}, "S3": {"Vzz_1e21_V_per_m2": -1.88, "asymmetry": 0.0, "isotope": "33S", "quadrupole_coupling_size_MHz": 3.15, "highest_NQR_line_MHz": 1.58}, "S4": {"Vzz_1e21_V_per_m2": -1.16, "asymmetry": 0.0, "isotope": "33S", "quadrupole_coupling_size_MHz": 1.94, "highest_NQR_line_MHz": 0.972}}}, "structure": {"cell": {"a": 3.423, "c": 16.996}, "sites": [["Mn", "1a", 0, 0, 0], ["Mn", "1a", 0, 0, 0.3194], ["Mn", "1a", 0, 0, 0.6612], ["Se", "1b", "1/3", "2/3", 0.575], ["Se", "1b", "1/3", "2/3", 0.9137], ["S", "1b", "1/3", "2/3", 0.2441], ["S", "1c", "2/3", "1/3", 0.0739], ["S", "1c", "2/3", "1/3", 0.395], ["S", "1c", "2/3", "1/3", 0.7353]], "relaxed_in": "r²SCAN+rVV10", "starting_structure": "a calculated one, made by putting other elements into a structure from the Materials Project or the Crystallography Open Database and relaxing it with the learned potential PET-OMat"}, "ground_state": {"method": "r²SCAN+rVV10", "program": "dft", "energy_above_hull_meV_per_atom": 7, "magnetic_order": "ferromagnetic", "kind_of_order_is_decided_in_this_method": false}, "notes_on_the_results": {"notes": ["By Löwdin's projections, Mn1's d orbitals hold 5.43 electrons, and dxy + dx²−y² − (dxz + dyz)/2 − dz² is +0.01, with z along the axis of Vzz; Mn2's d orbitals hold 5.38 electrons, and dxy + dx²−y² − (dxz + dyz)/2 − dz² is +0.02, with z along the axis of Vzz; Mn3's d orbitals hold 5.43 electrons, and dxy + dx²−y² − (dxz + dyz)/2 − dz² is +0.01, with z along the axis of Vzz. These counts move charge from anions to cations, so they compare only between sites with like neighbours, and to about 0.03 electron. A positive imbalance makes Vzz more positive, but uneven p orbitals, which aren't counted, often outweigh it.", "At Se1, Se2, S1, S2, S3 and S4, a coarser mesh of k-points may change the gradient by up to a quarter, or by 0.04 × 10²¹ V/m² where it is small.", "The remaining notes are on the crystal's structure and ground state.", "The crystal's relaxation moved far from the starting structure.", "The magnetic order is undecided, since the lowest states are too close to rank with confidence.", "The ground state's bands, in r²SCAN+rVV10, touch or overlap only slightly, and that functional can close a real gap."]}, "run_times": {"this_property": ["r²SCAN+rVV10 single point with electric field gradients, 2 runs (9 atoms, spin-polarised): 72 s (1,444 k-points) and 1.9 min (2,304 k-points) on 16 vCPUs (AMD EPYC).", "r²SCAN+rVV10 single point (9 atoms, 1,024 k-points, spin-polarised): 69 s on 16 vCPUs (AMD EPYC).", "Together these used 68 vCPU-minutes."]}}